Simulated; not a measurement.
{"formula": "La2YNpO8", "space_group": "P2/m", "property": "effective masses", "method": {"name": "r²SCAN without spin–orbit coupling or phonons, as the bare bands' conductivity masses, averaged over each edge's carriers at 300 K", "program": "The DFT code and BoltzTraP2 26.3.1"}, "notes": ["A carrier's mass is the harmonic mean over directions.", "The distance to the next band is the least at one k-point, among the states within 0.1 eV of the edge.", "Values are capped at 50 mₑ. A heavier mass is only rough, and the interpolation's noise can make it far too light.", "In reality an actinide's 5f bands are much changed by spin–orbit coupling and by correlation, which are left out, so the figures for any edge that is made of them are only a rough guide.", "Coordinates of k are in the reciprocal axes of the conventional cell.", "The remaining notes are on the crystal's structure and ground state.", "Where empty 5f levels set the gap, that in r²SCAN can be far narrower than a hybrid functional's, and we haven't tested it against measurement."], "caution": "Some of these results are doubtful; see the notes after them.", "values": {"electron_mass_mₑ": 3.9, "electron_masses_by_direction_mₑ": {"along a": 1.3, "normal to the ab plane": "over 50", "along b": "over 50"}, "electron_density_of_states_mass_mₑ": 9.3, "effective_density_of_conduction_states_at_300_K_per_cm3": 7.1e+20, "conduction_bottom_at": "zone-boundary point k = (0.5, 0.5, 0)", "distance_to_the_next_conduction_band_eV": 0.53, "hole_mass_mₑ": 1.7, "hole_masses_by_direction_mₑ": {"normal to the ab plane": 0.7, "along b": 5.1, "along a": 10}, "hole_density_of_states_mass_mₑ": 3.2, "effective_density_of_valence_states_at_300_K_per_cm3": 1.5e+20, "valence_top_at": "zone-boundary point k = (0, 0.5, 0)", "distance_to_the_next_valence_band_eV": 0.18}, "structure": {"cell": {"a": 3.958, "b": 7.582, "c": 5.607, "beta": 94.74}, "sites": [["La", "2i", 0, 0.2438, 0], ["Y", "1g", 0.5, 0, 0.5], ["Np", "1h", 0.5, 0.5, 0.5], ["O", "2m", 0.0131, 0, 0.2558], ["O", "2n", 0.0626, 0.5, 0.2887], ["O", "4o", 0.463, 0.2811, 0.7227]], "relaxed_in": "r²SCAN", "starting_structure": "a calculated one from the Alexandria database"}, "ground_state": {"method": "r²SCAN", "program": "dft", "energy_above_hull_meV_per_atom": 76, "magnetic_order": "none"}, "notes_on_the_results": {"notes": ["Electrons, whose edge lies at the zone-boundary point k = (0.5, 0.5, 0): 1.31 mₑ along a, 95 normal to the ab plane and 800 along b, with a harmonic mean of 3.87. Their density-of-states mass, with all bands and valleys, is 9.32 mₑ. At the edge's own wavevector, the next band lies 0.67 eV higher. Among the states within 0.1 eV of the edge, that vertical distance falls to about 0.53 eV.", "The gap of these bands, 0.76 eV, is well under HSE06's with spin–orbit coupling, 1.72, so their edges may be other states than the real ones, or have other shapes."], "on_the_method": {"known_error": "We have no test on bands as narrow as its electrons', whose masses depend strongly on the functional, and whose real carriers often hop as small polarons."}}, "run_times": {"this_property": ["r²SCAN single point with band energies, 5 runs (12 atoms, 128 k-points): from 17 s (bands at 103 k-points) to 36 s (bands at 320 k-points) on 16 vCPUs (Intel Xeon), summing to 1.8 min.", "BoltzTraP2, band interpolation and Boltzmann transport (12 atoms, 3 bands, 617 irreducible k-points): 9 s on 4 vCPUs (Intel Xeon).", "Together these used 30 vCPU-minutes."]}}